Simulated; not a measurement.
{"formula": "TiCr2", "space_group": "Fd-3m", "property": "lattice thermal conductivity", "of": {"temperature_K": 300}, "method": {"name": "the phonons' Boltzmann equation with three-phonon, four-phonon and isotope scattering but none by electrons, and wave-like tunnelling between branches, on forces from r²SCAN", "program": "The DFT code, phono3py 4.13 and FourPhonon 1.3, with our own scripts for the force constants", "known_error": "In our test on six metals, against the lattice's part in published calculations that have the electrons' scattering, three came within 15% and three were about 2 to 4 times too high, and four carbides and nitrides that we checked for their high values were 4 to 9 times too high."}, "notes": ["The conductivity is a mean over directions, for the perfect lattice as it is at 0 K, whether or not that survives to this temperature.", "The force constants were fitted to the forces in 78 randomly displaced supercells, without the long-range forces of Born charges, which need a gap.", "In r²SCAN the crystal has no gap, or one of under 0.1 eV. Heat that electrons carry, which is most of a good metal's, is left out, and so is their scattering of phonons. In our test, InAs, InSb and black phosphorus, whose calculated gaps are under 0.1 eV, came within 13% of their measured conductivities. Cu, TiC and θ-TaN came within 15% of the lattice's part in published calculations that have that scattering, but W was 4 times as high. Al was about 2 to 3.5 times as high as published even without it. TiN, HfN, TaC and NbC, which were checked for their high values, were 4 to 9 times as high as published lattice parts.", "The strongest bonds set the cubic forces' share, which says little of a loosely held atom.", "The carriers' medians are weighted by the heat that each mode carries, and that of the free path needn't be the product of the other two. These medians follow whichever modes still carry the heat, so more scattering can raise them.", "Branches are counted from the lowest at each wavevector.", "The phonons' mesh has 2,197 wavevectors, and a listed mode's share of the heat is that of all its equivalent wavevectors together. The modes nearest Γ also stand for the longer waves that the mesh misses, so their shares, and those of the lowest frequencies, depend on the mesh.", "The grains' walls are taken to scatter every phonon.", "The heat capacity and the diffusivity too are the vibrations' alone.", "The supercells' electrons are smeared by 0.2 eV, which weakens any anomaly that comes from the Fermi surface.", "Wavevectors q are in the reciprocal axes of the conventional cell.", "The remaining notes are on the crystal's structure and ground state.", "r²SCAN puts the magnetic metals Cr, Fe and Co too low in energy beside many of their compounds, so one that has been made can seem unstable, most of all where that element is among its competing phases."], "caution": "Some of these results are doubtful; see the notes after them.", "structure": {"origin_choice": 2, "cell": {"a": 6.823}, "sites": [["Ti", "8a", 0.125, 0.125, 0.125], ["Cr", "16d", 0.5, 0.5, 0.5]], "relaxed_in": "r²SCAN", "starting_structure": "a calculated one from the Materials Project"}, "values": {"conductivity_W_per_m_K": 110, "isotopically_pure_conductivity_W_per_m_K": 140, "conductivity_in_100_nm_grains_W_per_m_K": 51, "lattice_thermal_diffusivity_mm2_per_s": 38, "isochoric_heat_capacity_MJ_per_m3_K": 2.78, "heat_carriers": {"median_free_path_nm": 100, "median_speed_km_per_s": 3.6, "median_lifetime_ps": 26, "percent_of_heat_capacity_that_carries_half_the_heat": 7.4}, "frequency_below_which_heat_is_carried_cm-1": {"50%": 157, "90%": 257}, "percent_of_heat_by_frequency_cm-1": {"0 to 50": 9, "50 to 100": 12, "100 to 150": 24, "150 to 200": 23, "200 to 250": 20, "250 to 300": 9, "over 300": 2}, "percent_of_heat_by_branch": {"1": 20, "2": 21, "3": 25, "4": 7, "5": 7, "6": 4, "7 to 18": 17}, "modes_that_carry_the_most_heat": [{"branch": 3, "at": "q = (1/13, 1/13, 1/13)", "equivalent_wavevectors": 8, "frequency_cm-1": 47, "speed_km_per_s": 7.1, "lifetime_ps": 150, "percent_of_heat": 2.5}, {"branch": 3, "at": "q = (3/13, 1/13, 1/13)", "equivalent_wavevectors": 24, "frequency_cm-1": 87, "speed_km_per_s": 6.8, "lifetime_ps": 50, "percent_of_heat": 1.6}, {"branch": 3, "at": "q = (5/13, 3/13, 1/13)", "equivalent_wavevectors": 48, "frequency_cm-1": 152, "speed_km_per_s": 6.3, "lifetime_ps": 27, "percent_of_heat": 1.3}, {"branch": 3, "at": "q = (2/13, 0, 0)", "equivalent_wavevectors": 6, "frequency_cm-1": 52, "speed_km_per_s": 6.9, "lifetime_ps": 110, "percent_of_heat": 1.2}, {"branch": 3, "at": "q = (2/13, 2/13, 0)", "equivalent_wavevectors": 12, "frequency_cm-1": 75, "speed_km_per_s": 6.9, "lifetime_ps": 62, "percent_of_heat": 1.1}, {"branch": 1, "at": "q = (1/13, 1/13, 1/13)", "equivalent_wavevectors": 8, "frequency_cm-1": 22, "speed_km_per_s": 3.4, "lifetime_ps": 280, "percent_of_heat": 1.1}, {"branch": 2, "at": "q = (1/13, 1/13, 1/13)", "equivalent_wavevectors": 8, "frequency_cm-1": 22, "speed_km_per_s": 3.4, "lifetime_ps": 280, "percent_of_heat": 1.1}, {"branch": 3, "at": "q = (3/13, 3/13, 1/13)", "equivalent_wavevectors": 24, "frequency_cm-1": 114, "speed_km_per_s": 6.7, "lifetime_ps": 38, "percent_of_heat": 1.1}], "heat_capacity_weighted_anharmonic_linewidth_percent_of_frequency": 0.087, "cubic_forces_at_classical_thermal_displacements_percent_of_harmonic": 7, "four_phonon_percent_of_heat_carrying_phonons_scattering": 6, "tunnelling_percent_of_conductivity": 0}, "ground_state": {"method": "r²SCAN", "program": "dft", "energy_above_hull_meV_per_atom": 82, "magnetic_order": "none"}, "notes_on_the_results": {"notes": ["Its phonons live so long that scattering by electrons, which is left out, may well dominate. So the conductivity may be several times too high, and fall too fast with temperature.", "The conductivity would be 8% higher without four-phonon scattering, and 9% lower in the relaxation-time approximation.", "Our own correction for the longest sound waves, which phono3py's mesh samples poorly, gives 4% of the conductivity.", "A separate calculation of its harmonic spectrum, by frozen waves, found no imaginary mode at its own wavevectors."]}, "run_times": {"this_property": ["Drawing of randomly displaced supercells: 1 s on 4 vCPUs (AMD EPYC).", "r²SCAN single point, 76 runs: from 12 s (18 atoms, 75 k-points) to 69 s (30 atoms, 50 k-points) on 16 vCPUs, summing to 29 min.", "r²SCAN single point, 6 runs (18 atoms, 60 k-points): 27 to 55 s each on 4 vCPUs, summing to 3.8 min.", "phono3py and FourPhonon, phonon Boltzmann transport with three-phonon scattering and randomly sampled four-phonon processes, after a fit of force constants to given forces (6 atoms, 2,197 three-phonon q-points): 1.8 min on 16 vCPUs (AMD EPYC).", "Together these used 8.5 vCPU-hours."]}}